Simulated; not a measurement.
{"formula": "Rh3IrPt2", "space_group": "P4/mmm", "property": "relaxed structure and formation energy", "method": {"name": "r²SCAN", "program": "dft", "known_error": "On alloys and other crystals with few anions or none in our tests, it missed measured formation enthalpies by 0.05 eV per atom and volumes by 1.5% on average. Its competing phases and elements may have used any of our builds. Put on one zero, their energies agreed within 0.13 meV per atom in nine of ten, but about one magnetic run in fifty ended in another state."}, "notes": ["A learned potential took the relaxation's first steps, and DFT finished it. No distortion of lower symmetry was looked for, except any that an order of spins or orbitals brings, so the crystal may be unstable against one.", "The values with spin–orbit coupling rest on a further run, with no atom moved and the spins started along c. All the others leave it out.", "The hull is built from a list of measured and predicted phases of these elements, in the same method. Most of those were relaxed by a learned potential and then loosely by DFT, which in a few left the potential's cell as it was.", "In our tests the cohesive energies of 22 transition metals missed by 0.4 eV per atom on average, and a compound carries its elements' errors in proportion.", "The states at the Fermi level are averaged over about 0.1 eV.", "A label such as Rh1 counts that element's sites, in the structure's order.", "The formation energy is relative to fcc Rh, fcc Ir and fcc Pt.", "Our list of phases has no other structure of this formula, so none was compared.", "The magnetic orders were compared without spin–orbit coupling, which is strong on Rh, and can change which is lowest.", "r²SCAN can give a metal moments that are too large, or that the real one lacks, and can choose the wrong order."], "caution": "Some of these results are doubtful; see the notes after them.", "structure": {"cell": {"a": 2.719, "c": 11.647}, "sites": [["Rh", "1a", 0, 0, 0], ["Rh", "2g", 0, 0, 0.3404], ["Ir", "1d", 0.5, 0.5, 0.5], ["Pt", "2h", 0.5, 0.5, 0.1686]], "relaxed_in": "r²SCAN", "before_relaxation": {"source": "a calculated one from the Alexandria database", "space_group": "P4/mmm", "cell": {"a": 2.746, "c": 11.702}, "sites": [["Rh", "1a", 0, 0, 0], ["Rh", "2g", 0, 0, 0.3392], ["Ir", "1d", 0.5, 0.5, 0.5], ["Pt", "2h", 0.5, 0.5, 0.1684]]}}, "values": {"formation_energy_eV_per_atom": -0.036, "energy_above_hull_meV_per_atom": 7, "cohesive_energy_eV_per_atom": 5.84, "band_gap_eV": 0.0, "states_at_fermi_level_per_eV_per_atom": 1.15, "unenhanced_sommerfeld_coefficient_mJ_per_K2_per_mol_of_atoms": 2.71, "density_g_per_cm3": 17.18, "volume_Å3_per_atom": 14.35, "magnetic_order": "antiferromagnetic", "kind_of_order_is_decided_in_this_method": false, "net_moment_μB_per_formula_unit": 0.0, "formation_energy_with_spin_orbit_eV_per_atom": -0.043, "band_gap_with_spin_orbit_eV": 0.0, "states_at_fermi_level_with_spin_orbit_per_eV_per_atom": 1.21, "dimensions_of_bonding": 3, "is_polar": false, "nearest_neighbours_Å": {"Rh–Ir": 2.67, "Pt–Pt": 2.72, "Rh–Rh": 2.72}, "neighbours": {"Rh1": "4 Rh at 2.72 Å and 8 Pt at 2.75 Å [cuboctahedron]", "Rh2": "4 Ir at 2.67 Å, 4 Rh at 2.72 Å and 4 Pt at 2.78 Å [cuboctahedron]", "Ir": "8 Rh at 2.67 Å and 4 Ir at 2.72 Å [cuboctahedron]", "Pt": "4 Pt at 2.72 Å and 8 Rh (4 at 2.75 and 4 at 2.78 Å) [cuboctahedron]"}, "shortest_distances_of_other_pairs_Å": {"Ir–Pt": 3.86}, "lowest_mixture_of_other_formulas": [{"formula": "Rh2IrPt", "space_group": "P4/mmm", "share_of_atoms": 0.667, "formation_energy_eV_per_atom": -0.05, "structure_is_from": "our own calculations"}, {"formula": "RhPt", "space_group": "I4_1/amd", "share_of_atoms": 0.333, "formation_energy_eV_per_atom": -0.029, "structure_is_from": "Alexandria"}], "energy_above_that_mixture_meV_per_atom": 7}, "notes_on_the_results": {"notes": ["The magnetic order is undecided, since the lowest states are too close to rank with confidence."]}, "run_times": {"relaxation_and_ground_state": ["The learned potential PET-MAD, first guess at the structure, which DFT may not use (6 atoms): 8 s on 4 vCPUs (Intel Xeon).", "r²SCAN single point, 9 runs: from 7 s (6 atoms, 507 k-points, light settings) to 28 s (6 atoms, 1,296 k-points, spin-polarised) on 4 vCPUs (AMD EPYC), summing to 2.2 min.", "r²SCAN single point, 2 runs (spin-polarised): 19 s (12 atoms, 648 k-points) and 27 s (24 atoms, 128 k-points, light settings) on 16 vCPUs (AMD EPYC).", "r²SCAN relaxation (6 atoms, 484 k-points, spin-polarised, 5 steps): 11 s on 16 vCPUs (AMD EPYC).", "r²SCAN single point, 4 runs (12 atoms, spin-polarised, light settings): from 56 s (196 k-points) to 1.7 min (200 k-points) on 4 vCPUs (AMD EPYC), summing to 5.2 min.", "r²SCAN single point (24 atoms, 128 k-points, spin-polarised, light settings): 66 s on 16 vCPUs (AMD EPYC).", "r²SCAN single point with band energies (12 atoms, 648 k-points, bands at 147 k-points, spin-polarised): 36 s on 16 vCPUs (AMD EPYC).", "r²SCAN single point with density of states (12 atoms, 162 k-points, 1,296-point k-mesh for the density of states, spin-polarised): 23 s on 16 vCPUs (AMD EPYC).", "r²SCAN+SOC single point with density of states (12 atoms, 162 k-points, 1,296-point k-mesh for the density of states): 57 s on 16 vCPUs (AMD EPYC).", "Together these used 94 vCPU-minutes."]}}